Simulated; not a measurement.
{"formula": "Ni8PtGe2", "space_group": "Immm", "property": "magnetic ground state among collinear orders", "method": {"name": "r²SCAN", "program": "dft", "known_error": "On metals of V to Ni other than oxides and halides in our tests, it told rightly whether a magnet has a net moment or is an antiferromagnet in 82 of 96, made strong magnets' net moments 14% too large on average, and gave moments to 13 of 22 that have no magnetic order. Its competing phases and elements may have used any of our builds. Put on one zero, their energies agreed within 0.13 meV per atom in nine of ten, but about one magnetic run in fifty ended in another state."}, "notes": ["The moments are spins alone, and a site's is that within a sphere whose radius is about 0.4 of its atom's shortest bond.", "A label such as Ni1 counts that element's sites, in the structure's order.", "The values with spin–orbit coupling rest on a further run, with no atom moved and the spins started along c. All the others leave it out.", "Moments that are too large can reverse the polarisation's sign, as they do in iron.", "In our tests r²SCAN made most magnetic metals' net moments too large, a few by over half. A weak moment can be several times too large, and even a large one may not be real."], "caution": "Some of these results are doubtful; see the notes after them.", "structure": {"cell": {"a": 3.658, "b": 6.484, "c": 10.962}, "sites": [["Ni", "4g", 0, 0.2912, 0], ["Ni", "4i", 0, 0, 0.159], ["Ni", "8l", 0, 0.2288, 0.338], ["Pt", "2b", 0, 0.5, 0.5], ["Ge", "4j", 0.5, 0, 0.3176]], "relaxed_in": "r²SCAN", "starting_structure": "a calculated one from the Alexandria database"}, "values": {"magnetic_order": "ferromagnetic", "kind_of_order_is_decided_in_this_method": false, "net_moment_μB_per_formula_unit": 0.53, "magnetisation_T": 0.047, "site_moments_μB": {"Ni1": 0.14, "Ni2": 0.04, "Ni3": 0.03, "Pt": 0.08}, "spin_polarisation_at_fermi_level_percent": -13, "with_spin_orbit": {"net_spin_moment_μB_per_formula_unit": 0.0}, "without_it_on_the_same_k_points": {"net_spin_moment_μB_per_formula_unit": 0.43}, "list_of_orders": [{"order": "parallel spins", "energy_meV_per_magnetic_atom": 0}, {"order": "no moments", "energy_meV_per_magnetic_atom": 0.3}]}, "ground_state": {"method": "r²SCAN", "program": "dft", "energy_above_hull_meV_per_atom": 80}, "notes_on_the_results": {"notes": ["By their coarse meshes of k-points, the list's energies can be several meV off.", "The polarisation is averaged over about 0.1 eV, and is negative since it favours the minority spin.", "The magnetic order is undecided, since the lowest states are too close to rank with confidence. One of them has no moments, and the values are for another. DFT often gives a metal weak moments that the real one lacks, so this one's may not be real.", "This is the lowest state found from 11 collinear starts. The list's distances and energies, per magnetic atom, are from rougher runs with fewer k-points, on the structure relaxed from parallel spins. With the two compared states relaxed and with the full k-points, the best other state lies 0.2 meV per magnetic atom higher. The atoms that count as magnetic here are 1/4 of the Ni and all of the Pt.", "Its states at the Fermi level have no value with spin–orbit coupling, since the ground state and the further runs with it and without it don't all have the same net moment, which may or may not be the coupling's doing.", "The moments vanish in a run with spin–orbit coupling, so the magnetic order that is given may exist only without it."]}}